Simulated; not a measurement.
{"formula": "YPt3Si", "space_group": "I4mm", "property": "optical response and colour of a metal", "method": {"name": "r²SCAN", "program": "dft", "known_error": "In our tests on 21 metals, its reflectance near 633 nm missed the measured one by 4 percentage points in the median, but by 19 to 28 in copper, TiN and AuAl₂, and in an earlier test by 38 in VN."}, "notes": ["The spectrum is that of independent particles, without local fields or spin–orbit coupling. The free electrons' damping isn't calculated, but taken as 0.1 eV. The transitions between bands are smeared by 0.1 eV, and their lifetimes, which would smooth peaks and dips, are left out.", "A reflectance is a flat surface's at normal incidence, and the colour is that of its mirror reflection in daylight. They and ε are means over polarisations. The film is free-standing and has that mean ε, and the sunlight is AM1.5G. The sphere is far smaller than the wavelength, and a value for a range is a mean over photon energy. The dip is the lowest clear local minimum from 390 to 750 nm, and its place is only rough.", "The lowest plasmon is taken as the first energy at which ε₁ rises through zero with an ε₂ under 2, or under 5 if that zero is sharp. The strongest peak of energy loss can lie far higher. Over 8 eV ε₁ often grazes zero, so the plasmon can be many eV wide, and another zero could have counted. Its energy hasn't been tested against measurement."], "structure": {"cell": {"a": 4.004, "c": 10.972}, "sites": [["Y", "2a", 0, 0, 0], ["Pt", "2a", 0, 0, 0.4185], ["Pt", "4b", 0, 0.5, 0.2426], ["Si", "2a", 0, 0, 0.6248]], "relaxed_in": "r²SCAN", "starting_structure": "a calculated one from the Alexandria database"}, "values": {"unscreened_plasma_energy_of_free_electrons_eV": 4.08, "least_unscreened_plasma_energy_over_polarisations_eV": 3.93, "polarisation_of_plasmon_and_onset": "none, as they are those of the mean ε", "lowest_plasmon_eV": 15.05, "interband_onset_eV": null, "reflectance_percent": {"450 nm": 55, "550 nm": 52, "633 nm": 55, "650 nm": 56}, "permittivity_at_633_nm": {"ε1": -2.0, "ε2": 20}, "dip_in_reflectance": {"wavelength_nm": 570, "reflectance_percent": 51}, "interband_ε2": {"0.5 eV": 42, "0.75 eV": 35, "1 eV": 36, "1.25 eV": 32, "1.5 eV": 26, "2 eV": 19, "3 eV": 12, "5 eV": 6.4}, "plasmonic_quality_−ε1/ε2_at_633_nm": 0.1, "colour_CIELAB": {"L*": 78, "a*": 1, "b*": -1, "C*": 1}, "sunlight_absorbed_by_an_opaque_piece_percent": 42, "daylight_through_a_10_nm_film_percent": 23, "width_of_hyperbolic_range_eV": 0.0, "absorption_of_a_small_sphere_in_water_um2_per_um3": {"400 to 700 nm": 16, "700 to 1350 nm": 5.2}, "mean_interband_ε2_from_800_to_2500_nm": 34}, "ground_state": {"method": "r²SCAN", "program": "dft", "energy_above_hull_meV_per_atom": 0, "magnetic_order": "none"}, "notes_on_the_results": {"notes": ["The free electrons' plasma energy is 4.08 eV (3.9 across c and 4.4 along c). The mean ε₁ first rises through zero at 0.86 eV, but with an ε₂ of 38 that is too damped to count as a plasmon. The lowest zero that is sharp, or has little loss, is the plasmon at 15.05 eV.", "The mean ε₂ of the transitions between bands is already over 1 at 0.3 eV, the lowest energy that is looked at, so no onset is given. A clear window, in which it stays under 1 just above the plasmon, is looked for only where the plasmon lies under 5 eV.", "At 633 nm, by axis, ε is −3.5 + 22i across c and 1.2 + 16i along c. Depending on the polarisation, it reflects 59% across c and 49% along c, a contrast of 10 points.", "The absorption of a small sphere of it in water has no strong, clear peak between 0.5 and 5 eV, but rises to 71 μm² per μm³ by 5 eV. The sphere's plasmon needs ε₁ near −3.5 and a small ε₂.", "From 3.20 eV to 4.40 eV, ε₁ is negative for one polarisation and positive for another, and that is the widest of several such stretches. But to count as hyperbolic it has to be larger in size than ε₂ in both, and no such range is 0.05 eV wide. Within that stretch it comes nearest at 3.88 eV, where ε is −1.9 + 9.6i across c and 3.6 + 12i along c."]}, "run_times": {"this_property": ["r²SCAN single point with independent-particle optics (5 atoms, 800 k-points, 47 empty bands, k·p interpolation between the k-points): 12 min on 4 vCPUs (AMD EPYC)."]}}